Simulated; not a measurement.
{"formula": "BaCrO4", "space_group": "Pnma", "property": "an insulator's quasiparticle gap, with spin–orbit coupling", "method": {"name": "G₀W₀ with spin–orbit coupling, starting from the crystal as relaxed in r²SCAN", "program": "dft", "run_in": "G₀W₀ with spin–orbit coupling", "as_run": ["G₀W₀ from r²SCAN, by the DFT code, on the structure that r²SCAN relaxed in the DFT code, with the screening's full dependence on frequency and without phonons. Each band edge is then moved as spin–orbit coupling moves it in r²SCAN."], "by_quantity": ["band gap, least direct gap: G₀W₀ from r²SCAN, plus r²SCAN's shift by spin–orbit coupling"], "in_general": "One step of many-body perturbation theory corrects the band edges, usually r²SCAN's. With elements beyond Ni, each then moves as spin–orbit coupling moves it in r²SCAN. Excitons and phonons are left out. On 23 heavy-atom crystals it missed measured gaps by 0.2 eV on average and 0.9 at worst, mostly too wide. Beyond those, CsF's was 0.8 too narrow. Those tests extrapolated the basis, where this calculation takes the DFT code's correction for it, and their errors needn't hold where compact d or f levels form a band edge. The DFT code calculates the quasiparticle levels, and r²SCAN's with and without the coupling. Our own scripts extrapolate the first in k-points, apply the DFT code's correction for the incomplete basis, interpolate them onto the crystal's denser bands, and add the coupling's effect.", "caveats": ["No parameter was fitted to measurement, but r²SCAN is G₀W₀'s usual start here because it came nearest to measured gaps in tests, which may have included this crystal."]}, "notes": ["G₀W₀ from r²SCAN, by the DFT code, on the structure that r²SCAN relaxed in the DFT code, with the screening's full dependence on frequency and without phonons. Each band edge is then moved as spin–orbit coupling moves it in r²SCAN."], "caution": "Some of these results are doubtful; see the notes after them.", "structure": {"cell": {"a": 9.102, "b": 5.534, "c": 7.337}, "sites": [["Ba", "4c", 0.1836, 0.25, 0.1556], ["Cr", "4c", 0.058, 0.25, 0.6939], ["O", "4c", 0.1822, 0.25, 0.5334], ["O", "4c", 0.3907, 0.25, 0.8856], ["O", "8d", 0.0816, 0.0091, 0.8222]], "relaxed_in": "r²SCAN", "starting_structure": "a calculated one from the Materials Project"}, "values": {"band_gap_by_G₀W₀_plus_r²SCAN's_shift_by_spin–orbit_coupling_in_eV": 5.07, "least_direct_gap_by_G₀W₀_plus_r²SCAN's_shift_by_spin–orbit_coupling_in_eV": 5.1, "excess_of_the_least_direct_gap_over_the_band_gap_by_G₀W₀_plus_r²SCAN's_shift_by_spin–orbit_coupling_in_eV": 0.03}, "notes_on_the_results": {"notes": ["Band gap in G₀W₀, with spin–orbit coupling: 5.07 eV, indirect, from the zone-boundary point k = (0.5, 0, 0.5) to Γ. The least direct gap is 5.10 eV, at Γ. Other k-points, in another valley or along a flat band, lie so near an edge in energy that whether the gap is direct is too close to tell. Taken at face value, the valence band is 0.03 eV lower at Γ than at the zone-boundary point k = (0.5, 0, 0.5). Here k is in the reciprocal axes of the conventional cell. Without the coupling the band gap is 5.07 eV. The steps and the error that follow are of that gap.", "In r²SCAN, G₀W₀'s two edge states lie 3.24 eV apart. With bare exact exchange in place of r²SCAN's exchange and correlation they would lie 14.6 eV apart, so screening takes back 9.5 eV. The quasiparticles' weights Z are 0.74 at the top and 0.75 at the bottom.", "Convergence: 16 k-points, with the screening and the empty bands cut off at 100 eV, give an unconverged 5.55 eV between the final edge states. Extrapolating the mesh, from 8 and 16 points, changes that by −0.01 eV. The DFT code's own correction for the incomplete basis, taken from two further runs on that finer mesh, one without it and one with it and with the program's own choice of bands and screening cutoff, changes those states' separation by −0.47 eV. The numerical error is about ±0.25 eV, mostly from the basis. That error's share from the basis isn't measured for this crystal, but is taken as 40% of the correction, and at least 0.25 eV.", "The compact d levels of Cr converge very slowly with the basis in GW, so where they form a band edge, the gap rests on the DFT code's correction for that basis, and may be off by a few tenths of an eV. But its accuracy isn't established for Cr, where the error may be larger."], "on_the_method": {"caveats": ["The compact d levels of Cr converge very slowly with the basis in GW, so where they form a band edge, the gap rests on the DFT code's correction for that basis, and may be off by a few tenths of an eV. But its accuracy isn't established for Cr, where the error may be larger.", "The numerical error is about ±0.25 eV, mostly from the basis. That error's share from the basis isn't measured for this crystal, but is taken as 40% of the correction, and at least 0.25 eV."], "uncertainty_of_the_calculation": {"band gap": "0.25 eV"}}}, "run_times": {"this_calculation": ["G₀W₀@r²SCAN quasiparticle energies with their ground state (24 atoms, 8 k-points, 935 bands, 100 eV screening cutoff): 15 min on 4 vCPUs (Intel Xeon).", "G₀W₀@r²SCAN quasiparticle energies with their ground state (24 atoms, 16 k-points, 935 bands, 100 eV screening cutoff): 7.8 min on 16 vCPUs (AMD EPYC).", "G₀W₀@r²SCAN quasiparticle energies without the basis correction, with their ground state (24 atoms, 16 k-points, 935 bands, 100 eV screening cutoff): 1.9 min on 16 vCPUs (Intel Xeon).", "G₀W₀@r²SCAN quasiparticle energies with the basis correction, with their ground state (24 atoms, 16 k-points, 601 bands, 101 eV screening cutoff): 1.7 min on 16 vCPUs (Intel Xeon).", "r²SCAN single point with band energies, 2 runs (24 atoms, 24 k-points): 22 s (bands at 1 k-point) and 27 s (bands at 2 k-points) on 4 vCPUs (Intel Xeon).", "r²SCAN+SOC single point with band energies (24 atoms, 24 k-points, with a search for the band edges over many further k-points): 7.4 min on 16 vCPUs (AMD EPYC).", "Together these used 6.0 vCPU-hours."]}}